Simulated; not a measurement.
{"formula": "Ba2Sn3Sb6", "space_group": "Pnma", "property": "refractive index and optical absorption", "method": {"name": "r²SCAN+rVV10 by independent particles, moved to HSE06's gap, without excitons, local fields, phonons or spin–orbit coupling", "program": "dft", "known_error": "In our tests on 54 crystals with direct gaps over 1.2 eV, it missed the refractive index measured below the gap by 3% on average, while Abbe numbers were about a quarter too high, and absorption near the edge was often only half the measured."}, "notes": ["If p, d or f levels of Sb form a band edge, spin–orbit coupling mixes them, which can brighten a weak or forbidden transition, though not one that parity forbids, and can shrink the spread between polarisations.", "Coordinates of k are in the reciprocal axes of the conventional cell."], "caution": "The crystal's structure or ground state is in some doubt; see the notes after the results.", "structure": {"cell": {"a": 13.459, "b": 4.434, "c": 24.806}, "sites": [["Ba", "4c", 0.0492, 0.25, 0.0794], ["Ba", "4c", 0.1305, 0.25, 0.3907], ["Sn", "4c", 0.0423, 0.25, 0.2504], ["Sn", "4c", 0.196, 0.25, 0.733], ["Sn", "4c", 0.3203, 0.25, 0.0973], ["Sb", "4c", 0.0662, 0.25, 0.6439], ["Sb", "4c", 0.1605, 0.25, 0.9214], ["Sb", "4c", 0.3032, 0.25, 0.4966], ["Sb", "4c", 0.348, 0.25, 0.3012], ["Sb", "4c", 0.3851, 0.25, 0.6849], ["Sb", "4c", 0.4301, 0.25, 0.9969]], "relaxed_in": "r²SCAN+rVV10", "starting_structure": "a measured one from the Crystallography Open Database"}, "values": {"refractive_index_at_long_wavelengths": 4.79, "electronic_permittivity": 22.9, "refractive_index_at_589_nm": 4.76, "refractive_index_at_589_nm_by_polarisation": {"along a": 4.68, "along b": 4.78, "along c": 4.99}, "birefringence_at_long_wavelengths": 0.939, "birefringence_at_589_nm": 0.309, "abbe_number": null, "onset_of_direct_absorption_at_1_per_μm_eV": 0.41, "onset_above_band_gap_eV": 0.12, "onset_of_direct_absorption_at_10_per_μm_eV": 0.97, "direct_absorption_at_589_nm_per_μm": 49, "efficiency_of_an_ideal_solar_cell_0.5_μm_thick_by_direct_absorption_percent": 4.8}, "ground_state": {"method": "r²SCAN+rVV10", "program": "dft", "energy_above_hull_meV_per_atom": 0, "magnetic_order": "none"}, "notes_on_the_results": {"notes": ["Every transition is moved up by 0.13 eV, which makes the least direct gap 0.35 eV, as in HSE06. The band gap in HSE06 is 0.30 eV, and without phonons nothing is absorbed between the two.", "The transition across r²SCAN+rVV10's least direct gap, at a point near k = (0, 0, 0.27), is weak: its Kane energy 2|p|²/m is 0.07 eV, as a mean over polarisations (0.00 along a, 0.00 along b and 0.22 along c). The first transition at that point whose mean Kane energy is 1 eV or more lies 0.94 eV higher.", "Some polarisation reaches 1 per μm at 0.38 eV, and at 0.47 eV all of them do, a spread of 0.08 eV. By axis, it is first reached at 0.42 eV along a, 0.47 eV along b and 0.38 eV along c.", "Up to 7 eV, the mean ε₂, smoothed by 0.1 eV, has a peak of 24 at 2.7 eV.", "Light of 589 nm lies above the direct gap, so the index there is the real part of a complex one, which we haven't tested and which can change fast with the wavelength. The mean index doesn't rise from 656 nm to 486, where it is 4.89 and 4.25, so it has no Abbe number.", "Sunlight (AM1.5G) offers 69.0 mA/cm² above the band gap of 0.30 eV, of which a film 500 nm thick on a mirror, with no reflection at its front, absorbs 66.9 by direct transitions. With only the radiative loss of a perfect absorber with that gap, a film's efficiency would be 4.8%.", "The onsets share the error of HSE06's gap. In our tests on 27 semiconductors to which it gave under 1 eV, HSE06 missed the measured gap by 0.2 eV on average.", "The remaining notes are on the crystal's structure and ground state.", "The ground state's band edges weren't searched for again with spin–orbit coupling, so its gap with that may be too wide.", "In r²SCAN+rVV10, a gap as narrow as this crystal's is often half the real one, or less."]}, "run_times": {"this_property": ["HSE06 single point with band energies, 3 runs (44 atoms, 4 k-points): from 58 s (bands at 2 k-points) to 1.8 min (bands at 9 k-points) on 32 vCPUs (AMD EPYC), summing to 4.5 min.", "r²SCAN+rVV10 single point with independent-particle optics (44 atoms, 24 k-points, 596 bands, k·p interpolation between the k-points): 2.8 min on 16 vCPUs (AMD EPYC).", "r²SCAN+rVV10 single point with independent-particle optics (44 atoms, 24 k-points, 1 k-point for the optics, 98 empty bands): 2.0 min on 16 vCPUs (AMD EPYC).", "Together these used 3.7 vCPU-hours."]}}